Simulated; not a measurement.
{"formula": "Na2BiF6", "space_group": "P4_2/mnm", "property": "relaxed structure and formation energy", "method": {"name": "r²SCAN", "program": "dft", "known_error": "On oxides and halides in our tests, it missed measured formation enthalpies by 0.07 eV per atom and volumes by 1% on average. Its competing phases and elements may have used any of our builds. Put on one zero, their energies agreed within 0.13 meV per atom in nine of ten, but about one magnetic run in fifty ended in another state."}, "notes": ["A learned potential took the relaxation's first steps, and DFT finished it. No distortion of lower symmetry was looked for, except any that an order of spins or orbitals brings, so the crystal may be unstable against one.", "The values with spin–orbit coupling rest on a further run, with no atom moved and the spins started along c. All the others leave it out. In our tests on four compounds of Pb, formation energies lay 0.12 eV per atom below measured enthalpies on average without the coupling, and 0.03 below with it.", "Without spin–orbit coupling, which lowers free atoms of Tl, Pb, Bi and Po, the cohesive energy is too high.", "A label such as F1 counts that element's sites, in the structure's order.", "The formation energy is relative to bcc Na, rhombohedral Bi and F₂ molecules.", "Our list of phases has no other structure of this formula, so none was compared.", "Its gap is called direct or indirect in the zone of the magnetic cell, which is twice as large as the crystal's primitive cell and folds its bands.", "r²SCAN can choose the wrong magnetic order, or give one to a crystal that really has none."], "caution": "Some of these results are doubtful; see the notes after them.", "structure": {"cell": {"a": 5.161, "c": 10.442}, "sites": [["Na", "4e", 0, 0, 0.3349], ["Bi", "2a", 0, 0, 0], ["F", "4f", 0.2933, 0.2933, 0], ["F", "8j", 0.3086, 0.3086, 0.3449]], "relaxed_in": "r²SCAN", "before_relaxation": {"source": "a calculated one from the Open Quantum Materials Database", "space_group": "P4_2/mnm", "cell": {"a": 5.005, "c": 10.264}, "sites": [["Na", "4e", 0, 0, 0.3326], ["Bi", "2a", 0, 0, 0], ["F", "4f", 0.3017, 0.3017, 0], ["F", "8j", 0.3053, 0.3053, 0.3403]]}}, "values": {"formation_energy_eV_per_atom": -2.582, "energy_above_hull_meV_per_atom": 60, "cohesive_energy_eV_per_atom": 3.66, "band_gap_eV": 0.54, "gap_is_direct": false, "least_direct_gap_eV": 0.57, "density_g_per_cm3": 4.4, "volume_Å3_per_atom": 15.45, "magnetic_order": "antiferromagnetic", "kind_of_order_is_decided_in_this_method": true, "net_moment_μB_per_formula_unit": 0.0, "formation_energy_with_spin_orbit_eV_per_atom": -2.519, "band_gap_with_spin_orbit_eV": 0.54, "dimensions_of_bonding": 3, "is_polar": false, "nearest_neighbours_Å": {"Bi–F": 2.14, "Na–F": 2.26}, "neighbours": {"Na": "6 F (2 at 2.26, 2 at 2.29 and 2 at 2.34 Å) [NaF₆ octahedron, angles 73 to 102°]", "Bi": "6 F at 2.14 Å [BiF₆ octahedron, angles 82 to 98°]", "F1": "1 Bi at 2.14 Å and 2 Na at 2.29 Å", "F2": "1 Bi at 2.14 Å and 2 Na at 2.26 and 2.34 Å"}, "shortest_distances_of_other_pairs_Å": {"Na–Na": 3.45, "Na–Bi": 3.5}, "lowest_mixture_of_other_formulas": [{"formula": "Na3BiF8", "space_group": "C2/c", "share_of_atoms": 0.667, "formation_energy_eV_per_atom": -2.581, "structure_is_by_analogy": true}, {"formula": "NaBiF4", "space_group": "P3", "share_of_atoms": 0.333, "formation_energy_eV_per_atom": -2.763, "structure_is_from": "our own calculations"}], "energy_above_that_mixture_meV_per_atom": 60}, "notes_on_the_results": {"notes": ["The hull is built from a list of measured and predicted phases of these elements, in the same method. Most of those were relaxed by a learned potential and then loosely by DFT, which in a few left the potential's cell as it was. Unlike the crystal, the competing phases and elements weren't searched for opposed orders of spins that no one atom holds, which could lower some of them.", "Through its 6 F, Na shares edges with 1 Na and 1 Bi, and corners with 4 Na (Na–F–Na 124°) and 4 Bi. Through its 6 F, Bi shares edges with 2 Na, and corners with 8 Na.", "The relaxed crystal is itself among the listed phases, one from OQMD.", "Each spin is spread over several atoms or lies between them. The spin density's absolute value adds up to 1.08 μB per formula unit, and the moments within atomic spheres, without their signs, to 0.85. The state that counts as parallel spins has a net moment of 1.00 μB per formula unit.", "Spin–orbit coupling changes the gap by at most a third, and on average narrows the direct gaps by under a third of the least one, so the bands are taken not to be inverted by it. Its band edges weren't searched for again with spin–orbit coupling, so its gap with that may be too wide.", "Where a spin is spread over several atoms, as here, the gap in r²SCAN was typically about half of HSE06's in our tests.", "By the formula's charges, its Bi has a partly filled s shell, so in the real crystal those ions may split into two valences, and have no moments. In our tests the lowest forms of BaBiO₃, SrBiO₃ and BiO₂ had two Bi sites and no moments."]}, "run_times": {"relaxation_and_ground_state": ["The learned potential PET-MAD, first guess at the structure, which DFT may not use (18 atoms): 13 s on 4 vCPUs (AMD EPYC).", "r²SCAN single point, 7 runs (18 atoms): from 9 s (75 k-points, light settings) to 30 s (75 k-points, spin-polarised, light settings) on 4 vCPUs (Intel Xeon), summing to 2.3 min.", "r²SCAN single point, 4 runs (spin-polarised): from 11 s to 21 s (both of those: 36 atoms, 32 k-points, light settings) on 16 vCPUs (Intel Xeon), summing to 62 s.", "r²SCAN relaxation (18 atoms, 64 k-points, spin-polarised, 6 steps): 9 s on 16 vCPUs (Intel Xeon).", "r²SCAN single point, 20 runs (spin-polarised): from 13 s (18 atoms, 18 k-points, light settings) to 4.1 min (36 atoms, 72 k-points) on 4 vCPUs, summing to 24 min.", "r²SCAN single point with band energies (36 atoms, 72 k-points, bands at 70 k-points, spin-polarised): 2.6 min on 16 vCPUs (Intel Xeon).", "r²SCAN single point with band energies, 2 runs (36 atoms, spin-polarised): 2.8 min (24 k-points, bands at 13 k-points) and 3.1 min (72 k-points, bands at 23 k-points) on 4 vCPUs (Intel Xeon).", "r²SCAN+SOC single point with band energies (36 atoms, 24 k-points, bands at 13 k-points): 79 min on 4 vCPUs (Intel Xeon).", "Together these used 8.4 vCPU-hours."]}}